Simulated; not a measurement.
{"formula": "MgFeBr4", "space_group": "C2/m", "property": "orbital make-up of the electronic states", "method": {"name": "r²SCAN+U+rVV10 (U = 2.5 eV on Fe), with Löwdin's projections of the states", "program": "our DFT code", "known_error": "In our tests on eleven compounds of Cr to Ni, VASP's U, which acts on other orbitals than our DFT code's, gave the d states 1 to 9 points more of the valence edge, in one made the lowest empty state another band's, and moved the d states' centre up by up to 0.4 eV and the anion's p down by up to 0.6 in the five where those were compared, while another choice of orbitals often changes a share by 10 to 60% of itself."}, "notes": ["Our DFT code projects the states on free atoms' orbitals, made orthogonal by Löwdin's method, and our own script averages over energy, so counts and shares are approximate.", "A shell's centre is the mean energy of the middle 80% of its filled states, over all its element's atoms, and its marks are the means around their 10% and 90% points. Its count includes its share of the bonds, so a formally empty shell has one too.", "Energies are from the valence-band top, and states are counted down to −12 eV, or −17 for Br 4p. A shell may have gaps between its marks, so its centre is a mean and needn't be a level. Weight in a distant band can pull a mark far out, and the centre too.", "The U lowers the filled states of the shell that it acts on and raises the empty ones, so these figures depend on its size.", "The shares of the highest filled and the lowest empty state are means over any states that are degenerate with them. Those within 0.3 eV can differ, since a flatter band nearby can outweigh that state.", "The rest of the states lies in shells that aren't named, such as most elements' outer s, or in no orbital, as between the atoms. Most metals' empty p shells aren't projected on, so their neighbours' counts and shares take in part of that weight.", "These states are calculated without spin–orbit coupling, which would split Br 4p.", "The remaining notes are on the crystal's structure and ground state.", "In our tests on five chlorides and bromides, the gap in r²SCAN with a U was up to 1.5 eV too narrow.", "r²SCAN+U+rVV10 can choose the wrong magnetic order, or give one to a crystal that really has none.", "With a U, an order of the d orbitals can distort a crystal far more than it really does."], "caution": "The crystal's structure or ground state is in some doubt; see the notes after the results.", "values": {"filled_shells": {"Fe 3d": {"electrons_per_atom": 6.2, "centre_eV": -3.52, "lower_mark_eV": -5.0, "upper_mark_eV": -0.3}, "Br 4p": {"electrons_per_atom": 5.6, "centre_eV": -2.11, "lower_mark_eV": -3.8, "upper_mark_eV": -0.8}}, "shares_within_0.3_eV_of_the_valence_band_top_percent": {"Fe 3d": 62, "Br 4p": 37, "the rest": 1}, "shares_within_0.3_eV_of_the_conduction_band_bottom_percent": {"Fe 3d": 94, "Br 4p": 2, "the rest": 4}, "shares_of_the_highest_filled_state_percent": {"Fe 3d": 74, "Br 4p": 25, "the rest": 1}, "shares_of_the_lowest_empty_state_percent": {"Fe 3d": 92, "Br 4p": 1, "the rest": 7}, "other_spins_edge_below_the_valence_band_top_eV": 0.04, "other_spins_edge_above_the_conduction_band_bottom_eV": 1.77, "top_and_bottom_have_opposite_spins": false}, "structure": {"cell": {"a": 6.613, "b": 3.777, "c": 12.706, "beta": 100.27}, "sites": [["Mg", "2a", 0, 0, 0], ["Fe", "2d", 0, 0.5, 0.5], ["Br", "4i", 0.2059, 0, 0.6186], ["Br", "4i", 0.3744, 0, 0.1208]], "relaxed_in": "r²SCAN+U+rVV10 (U = 2.5 eV on Fe)", "starting_structure": "a calculated one, made by putting other elements into a structure from the Materials Project or the Crystallography Open Database and relaxing it with the learned potential PET-OMat"}, "ground_state": {"method": "r²SCAN+U+rVV10", "program": "our DFT code", "energy_above_hull_meV_per_atom": 1, "magnetic_order": "ferromagnetic", "kind_of_order_is_decided_in_this_method": false}, "notes_on_the_results": {"notes": ["The remaining notes are on the crystal's structure and ground state.", "The crystal's structure is within 0.1 Å of space group R-3m.", "The crystal's relaxation began in space group R-3m with 6 atoms in the primitive cell, and didn't keep that symmetry.", "The magnetic order is undecided, since the lowest states are too close to rank with confidence.", "The electrons with a U may settle in several states, and this is the lowest that a search found in this cell."]}, "run_times": {"this_property": ["Our DFT code, r²SCAN+U+rVV10 single point with density of states (6 atoms, 8×8×8 k-mesh, 17×17×17 k-mesh for the density of states, spin-polarised): 86 s on 16 vCPUs (AMD EPYC)."]}}